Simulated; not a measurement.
{"formula": "NpO(AsO4)", "space_group": "C2/c", "property": "Bader charges", "method": {"name": "r²SCAN, with Bader's analysis of the density", "program": "our DFT code", "known_error": "In our tests on over 100 crystals, our DFT code's and VASP's mean charges of an element differed by 0.01 e in the median, and by about 0.3 e at most, in perchlorates, where our DFT code's match a calculation with all the electrons."}, "notes": ["Sites are numbered by element in the order of the structure's list, and are given only where an element's atoms differ by 0.05 e or more.", "A Bader charge is not an oxidation state: in a salt it's usually smaller, and in an alloy it also counts how the atoms share the space.", "Our own script averages the atoms' charges, and gives any maximum of the density on a bond between two like atoms of a non-metal or metalloid to those atoms.", "The values leave out spin–orbit coupling.", "The remaining notes are on the crystal's structure and ground state.", "A partly filled 5f shell has several states in r²SCAN, and a calculation can end in one that is up to 0.1 eV per atom above the lowest, with another gap and another ranking of the magnetic orders.", "The ground state's moments on neptunium are the spins alone, without the orbital moments that spin–orbit coupling brings. The real moments on neptunium, and their order, may be quite different, or they may vanish.", "r²SCAN puts the filled 5f levels of neptunium too high and the empty ones too low, so the real gap may be much wider than r²SCAN's, as it was by 1.5 to 2 eV in our tests of three dioxides.", "With spin–orbit coupling a gap in r²SCAN is usually too narrow, so it needn't be nearer the real one than the gap without.", "r²SCAN can choose the wrong magnetic order, or give one to a crystal that really has none."], "values": {"mean_charges_e": {"Np": 2.84, "As": 2.88, "O": -1.14}, "charges_of_unlike_sites_e": {"O1": -1.0, "O2": -1.18, "O3": -1.18}, "mean_basin_volumes_Å3": {"Np": 15.5, "As": 7.9, "O": 17.7}}, "structure": {"cell": {"a": 8.258, "b": 7.882, "c": 8.01, "beta": 120.48}, "sites": [["Np", "4a", 0, 0, 0], ["As", "4e", 0, 0.3877, 0.25], ["O", "4e", 0, 0.944, 0.25], ["O", "8f", -0.0123, 0.2638, 0.0708], ["O", "8f", 0.1922, 0.5105, 0.3427]], "relaxed_in": "r²SCAN", "starting_structure": "a calculated one from the Alexandria database"}, "ground_state": {"method": "r²SCAN", "program": "our DFT code", "energy_above_hull_meV_per_atom": 0, "magnetic_order": "antiferromagnetic"}, "run_times": {"this_property": ["Our DFT code, r²SCAN single point with Bader charges (28 atoms, 96 k-points, spin-polarised): 80 s on 16 vCPUs (Intel Xeon)."]}}